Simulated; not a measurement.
{"formula": "Hf3Zr3MnSn2", "space_group": "P-62m", "property": "plasma frequency and Fermi velocity", "method": {"name": "r²SCAN", "program": "The DFT code and BoltzTraP2 26.3.1", "known_error": "In our tests on 28 metals, its plasma frequencies missed the measured ones by 13% in the median and were mostly too high, most of all in the magnets Fe and FeSn, at 1.7 and 2.6 times the measured."}, "notes": ["BoltzTraP2 interpolated the bands from 672 irreducible k-points. The sums over the Fermi surface are at 300 K, without spin–orbit coupling. The plasma frequency is Drude's, unscreened. All electrons are taken to have one mean free path λ, which isn't calculated. Correlations that make electrons heavier are left out.", "These are the figures of the magnetic order that is given, and can change much with that order.", "The remaining notes are on the crystal's structure and ground state.", "r²SCAN can give a metal moments that are too large, or that the real one lacks, and can choose the wrong order."], "caution": "The crystal's structure or ground state is in some doubt; see the notes after the results.", "values": {"plasma_frequency_eV": 2.8, "rms_fermi_velocity_1e5_m_per_s": 2.82, "resistivity_times_mean_free_path_1e-16_ohm_m2": 19.3, "lowest_plasma_frequency_eV": 1.65, "highest_plasma_frequency_eV": 4.26, "resistivity_times_mean_free_path_along_best_axis_1e-16_ohm_m2": 8.9, "resistivity_times_mean_free_path_along_worst_axis_1e-16_ohm_m2": 46.6}, "structure": {"cell": {"a": 7.899, "c": 3.565}, "sites": [["Hf", "3f", 0.3894, 0, 0], ["Zr", "3g", 0.7533, 0, 0.5], ["Mn", "1a", 0, 0, 0], ["Sn", "2d", "1/3", "2/3", 0.5]], "relaxed_in": "r²SCAN", "starting_structure": "a calculated one from the Open Quantum Materials Database"}, "ground_state": {"method": "r²SCAN", "program": "dft", "energy_above_hull_meV_per_atom": 95, "magnetic_order": "antiferromagnetic"}, "notes_on_the_results": {"notes": ["The plasma frequency is 1.65 eV in the ab plane and 4.26 along c, with a root mean square of 2.80. On their own k-mesh, these sums have 0.81 states per eV and atom at the Fermi level.", "The resistivity times λ is 46.6 × 10⁻¹⁶ Ω m² in the ab plane and 8.90 along c, with a harmonic mean of 19.3.", "The remaining notes are on the crystal's structure and ground state.", "In its magnetic order, a distortion shifts atoms by up to 0.02 Å, which is averaged out in the structure that is given."]}, "run_times": {"this_property": ["r²SCAN single point with band energies, 8 runs (18 atoms, 336 k-points, spin-polarised): from 1.7 min (bands at 48 k-points) to 6.3 min (bands at 320 k-points) on 16 vCPUs (Intel Xeon), summing to 36 min.", "BoltzTraP2, band interpolation and Boltzmann transport, 4 runs (18 atoms): from 4 s (32 bands, 48 irreducible k-points) to 8 s (34 bands, 672 irreducible k-points) on 4 vCPUs (Intel Xeon), summing to 21 s.", "Together these used 9.7 vCPU-hours."]}}